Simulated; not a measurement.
{"formula": "Li5TcO6", "space_group": "C2/m", "property": "orbital make-up of the electronic states", "method": {"name": "r²SCAN, with Löwdin's projections of the states", "program": "our DFT code", "known_error": "In our tests on 61 crystals, our DFT code and VASP agreed within 0.05 eV on a centre and 1 point on a share nine times in ten, but another choice of orbitals often changes a share by 10 to 60% of itself, and typically moves a centre by 0.1 eV, or by 0.3 for an early metal's d and 0.7 for a metal's p."}, "notes": ["Our DFT code projects the states on free atoms' orbitals, made orthogonal by Löwdin's method, and our own script averages over energy, so counts and shares are approximate.", "A shell's centre is the mean energy of the middle 80% of its filled states, over all its element's atoms, and its marks are the means around their 10% and 90% points. Its count includes its share of the bonds, so a formally empty shell has one too.", "What a shell has below the lowest energy that is counted, as in the 2s bands of N, O and F, is left out, so its count can be short.", "Energies are from the valence-band top, and states are counted down to −12 eV. A shell may have gaps between its marks, so its centre is a mean and needn't be a level. Weight in a distant band can pull a mark far out, and the centre too.", "The shares of the highest filled and the lowest empty state are means over any states that are degenerate with them. Those within 0.3 eV can differ, since a flatter band nearby can outweigh that state.", "The rest of the states lies in shells that aren't named, such as most elements' outer s, or in no orbital, as between the atoms. Most metals' empty p shells aren't projected on, so their neighbours' counts and shares take in part of that weight.", "The remaining notes are on the crystal's structure and ground state.", "The gap in r²SCAN is typically 20 to 30% too narrow, by our tests."], "values": {"filled_shells": {"Tc 4d": {"electrons_per_atom": 4.2, "centre_eV": -4.85, "lower_mark_eV": -5.3, "upper_mark_eV": -3.7}, "O 2p": {"electrons_per_atom": 5.0, "centre_eV": -1.94, "lower_mark_eV": -4.9, "upper_mark_eV": -0.3}}, "shares_within_0.3_eV_of_the_valence_band_top_percent": {"O 2p": 98, "the rest": 1}, "shares_within_0.3_eV_of_the_conduction_band_bottom_percent": {"Tc 4d": 55, "O 2p": 40, "the rest": 5}, "shares_of_the_highest_filled_state_percent": {"O 2p": 99, "the rest": 1}, "shares_of_the_lowest_empty_state_percent": {"Tc 4d": 58, "O 2p": 36, "the rest": 6}}, "structure": {"cell": {"a": 5.005, "b": 8.648, "c": 4.977, "beta": 109.93}, "sites": [["Li", "2a", 0, 0, 0], ["Li", "4g", 0, 0.3244, 0], ["Li", "4h", 0, 0.1669, 0.5], ["Tc", "2d", 0, 0.5, 0.5], ["O", "4i", 0.2713, 0, 0.728], ["O", "8j", 0.2312, 0.3463, 0.7341]], "relaxed_in": "r²SCAN", "starting_structure": "a calculated one from the Open Quantum Materials Database"}, "ground_state": {"method": "r²SCAN", "program": "our DFT code", "energy_above_hull_meV_per_atom": 0, "magnetic_order": "none"}, "run_times": {"this_property": ["Our DFT code, r²SCAN single point with density of states (12 atoms, 6×6×6 k-mesh, 2,352-point k-mesh for the density of states): 10 s on 16 vCPUs (AMD EPYC)."]}}